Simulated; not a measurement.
{"formula": "Ag6AuF12", "space_group": "P-1", "property": "orbital make-up of the electronic states", "method": {"name": "r²SCAN, with Löwdin's projections of the states", "program": "our DFT code", "known_error": "In our tests on 61 crystals, our DFT code and VASP agreed within 0.05 eV on a centre and 1 point on a share nine times in ten, but another choice of orbitals often changes a share by 10 to 60% of itself, and typically moves a centre by 0.1 eV, or by 0.3 for an early metal's d and 0.7 for a metal's p."}, "notes": ["Our DFT code projects the states on free atoms' orbitals, made orthogonal by Löwdin's method, and our own script averages over energy, so counts and shares are approximate.", "A shell's centre is the mean energy of the middle 80% of its filled states, over all its element's atoms, and its marks are the means around their 10% and 90% points. Its count includes its share of the bonds, so a formally empty shell has one too.", "What a shell has below the lowest energy that is counted, as in the 2s bands of N, O and F, is left out, so its count can be short.", "Energies are from the valence-band top, and states are counted down to −12 eV. A shell may have gaps between its marks, so its centre is a mean and needn't be a level. Weight in a distant band can pull a mark far out, and the centre too.", "The shares of the highest filled and the lowest empty state are means over any states that are degenerate with them. Those within 0.3 eV can differ, since a flatter band nearby can outweigh that state.", "The rest of the states lies in shells that aren't named, such as most elements' outer s, or in no orbital, as between the atoms. Most metals' empty p shells aren't projected on, so their neighbours' counts and shares take in part of that weight.", "These states are calculated without spin–orbit coupling, which would split Au 5d.", "The remaining notes are on the crystal's structure and ground state.", "r²SCAN can choose the wrong magnetic order, or give one to a crystal that really has none."], "caution": "The crystal's structure or ground state is in some doubt; see the notes after the results.", "values": {"filled_shells": {"Ag 4d": {"electrons_per_atom": 9.6, "centre_eV": -1.71, "lower_mark_eV": -4.6, "upper_mark_eV": -0.4}, "Au 5d": {"electrons_per_atom": 8.7, "centre_eV": -3.75, "lower_mark_eV": -7.1, "upper_mark_eV": -1.4}, "F 2p": {"electrons_per_atom": 5.6, "centre_eV": -4.0, "lower_mark_eV": -5.8, "upper_mark_eV": -1.4}}, "shares_within_0.3_eV_of_the_valence_band_top_percent": {"Ag 4d": 71, "F 2p": 27, "Au 5d": 1, "the rest": 1}, "shares_within_0.3_eV_of_the_conduction_band_bottom_percent": {"Ag 4d": 59, "F 2p": 37, "Au 5d": 1, "the rest": 2}, "shares_of_the_highest_filled_state_percent": {"Ag 4d": 52, "F 2p": 41, "Au 5d": 5, "the rest": 2}, "shares_of_the_lowest_empty_state_percent": {"Ag 4d": 61, "F 2p": 36, "Au 5d": 1, "the rest": 2}, "other_spins_edge_below_the_valence_band_top_eV": 0.1, "other_spins_edge_above_the_conduction_band_bottom_eV": 0.5, "top_and_bottom_have_opposite_spins": false}, "structure": {"cell": {"a": 6.541, "b": 6.545, "c": 7.154, "alpha": 100.49, "beta": 102.78, "gamma": 97.16}, "sites": [["Ag", "2i", 0.1374, 0.3074, 0.5998], ["Ag", "2i", 0.311, 0.599, 0.1407], ["Ag", "2i", 0.3984, 0.8429, 0.6719], ["Au", "1a", 0, 0, 0], ["F", "2i", 0.0509, 0.8984, 0.6465], ["F", "2i", 0.0541, 0.2914, 0.9715], ["F", "2i", 0.1485, 0.5881, 0.3813], ["F", "2i", 0.305, 0.9887, 0.0739], ["F", "2i", 0.3421, 0.5429, 0.8291], ["F", "2i", 0.4165, 0.1925, 0.5821]], "relaxed_in": "r²SCAN", "starting_structure": "a calculated one from the Alexandria database"}, "ground_state": {"method": "r²SCAN", "program": "our DFT code", "energy_above_hull_meV_per_atom": 38, "magnetic_order": "ferromagnetic", "kind_of_order_is_decided_in_this_method": false}, "notes_on_the_results": {"notes": ["The remaining notes are on the crystal's structure and ground state.", "The magnetic order is undecided, since the lowest states are too close to rank with confidence.", "Without a U, the gap in r²SCAN of a compound with moments on an open d shell can be several times too narrow."]}, "run_times": {"this_property": ["Our DFT code, r²SCAN single point with density of states (19 atoms, 180 k-points, 648-point k-mesh for the density of states, spin-polarised): 3.7 min on 16 vCPUs (AMD EPYC)."]}}